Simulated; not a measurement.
{"formula": "KAcW2O8", "space_group": "C2/m", "property": "relaxed structure and formation energy", "method": {"name": "r²SCAN", "program": "our DFT code", "known_error": "On oxides and halides in our tests, it missed measured formation enthalpies by 0.07 eV per atom and volumes by 1% on average."}, "notes": ["A learned potential took the relaxation's first steps, and DFT finished it. No distortion of lower symmetry was looked for, except any that an order of spins or orbitals brings, so the crystal may be unstable against one.", "The values with spin–orbit coupling rest on a further run, with no atom moved. All the others leave it out. In our tests on six compounds, our DFT code and VASP differed by 0.01 eV per atom on average in the coupling's effect on the formation energy.", "The hull is built from a list of measured and predicted phases of these elements, in the same method. Most of those were relaxed by a learned potential and then loosely by DFT, which in a few left the potential's cell as it was.", "In our tests the cohesive energies of 22 transition metals missed by 0.4 eV per atom on average, and a compound carries its elements' errors in proportion.", "A label such as W1 counts that element's sites, in the structure's order.", "The formation energy is relative to bcc K, fcc Ac, bcc W and O₂ molecules.", "Actinium has no stable isotope, so this crystal is radioactive.", "In a wide-gap oxide of Ti, V, Nb, Ta, Mo or W, the gap in r²SCAN is typically 0 to 15% below the measured edge of absorption, by our tests."], "caution": "Some of these results are doubtful; see the notes after them.", "structure": {"cell": {"a": 10.57, "b": 11.166, "c": 7.696, "beta": 127.11}, "sites": [["K", "4i", 0.1949, 0, 0.5293], ["Ac", "4g", 0, 0.1997, 0], ["W", "4h", 0, 0.3392, 0.5], ["W", "4i", 0.2983, 0, 0.0579], ["O", "4i", 0.0807, 0, 0.8993], ["O", "4i", 0.4873, 0, 0.6592], ["O", "8j", 0.0473, 0.2415, 0.3652], ["O", "8j", 0.1756, 0.3777, 0.066], ["O", "8j", 0.2134, 0.3777, 0.7342]], "relaxed_in": "r²SCAN", "before_relaxation": {"source": "a guess, made by putting other elements into another crystal's structure, and relaxing or resizing it with learned potentials", "space_group": "C2/m", "cell": {"a": 10.474, "b": 11.027, "c": 7.636, "beta": 126.44}, "sites": [["K", "4i", 0.1939, 0, 0.5289], ["Ac", "4g", 0, 0.1989, 0], ["W", "4h", 0, 0.3377, 0.5], ["W", "4i", 0.2998, 0, 0.0585], ["O", "4i", 0.0819, 0, 0.903], ["O", "4i", 0.4869, 0, 0.661], ["O", "8j", 0.0485, 0.2384, 0.3649], ["O", "8j", 0.1753, 0.376, 0.0681], ["O", "8j", 0.2136, 0.3764, 0.7332]]}}, "values": {"formation_energy_eV_per_atom": -2.782, "energy_above_hull_meV_per_atom": 0, "cohesive_energy_eV_per_atom": 6.37, "band_gap_eV": 4.21, "gap_is_direct": false, "least_direct_gap_eV": 4.23, "density_g_per_cm3": 6.99, "volume_Å3_per_atom": 15.09, "magnetic_order": "none", "formation_energy_with_spin_orbit_eV_per_atom": -2.771, "band_gap_with_spin_orbit_eV": 4.13, "least_direct_gap_with_spin_orbit_eV": 4.14, "dimensions_of_bonding": 3, "is_polar": false, "nearest_neighbours_Å": {"W–O": 1.77, "Ac–O": 2.55, "K–O": 2.61}, "neighbours": {"K": "8 O at 2.61 to 3.05 Å", "Ac": "8 O (2 at 2.55, 4 at 2.58 and 2 at 2.66 Å)", "W1": "6 O (2 at 1.77, 2 at 1.90 and 2 at 2.22 Å) [WO₆ octahedron, uneven bonds, angles 72 to 104°]", "W2": "6 O at 1.78 to 2.16 Å [WO₆ octahedron, uneven bonds, angles 74 to 100°]", "O1": "1 W at 1.84 Å, 2 Ac at 2.66 Å and 1 K at 2.79 Å", "O2": "3 W (1 at 1.98 and 2 at 2.22 Å) and 1 K at 2.61 Å", "O3 and O4": "1 W at 1.77 to 1.78 Å, 1 Ac at 2.55 to 2.58 Å and 1 K at 2.88 to 2.99 Å", "O5": "2 W at 1.90 and 2.16 Å (106° apart), 1 Ac at 2.58 Å and 1 K at 3.05 Å"}, "shortest_distances_of_other_pairs_Å": {"W–W": 3.25, "K–W": 3.52, "Ac–W": 3.66, "K–K": 3.86, "K–Ac": 3.96}, "lowest_mixture_of_other_formulas": [{"formula": "Ac2W2O9", "space_group": "P-1", "share_of_atoms": 0.542, "formation_energy_eV_per_atom": -3.066, "structure_is_by_analogy": true}, {"formula": "K2W2O7", "space_group": "P2_1/c", "share_of_atoms": 0.458, "formation_energy_eV_per_atom": -2.396, "structure_is_from": "the Materials Project"}], "energy_above_that_mixture_meV_per_atom": -23}, "notes_on_the_results": {"notes": ["Through its 8 O, Ac shares edges with 1 Ac and 2 W, and corners with 6 W. Through its 6 O, W1 shares edges with 3 W, and corners with 4 Ac. Through its 6 O, W2 shares edges with 2 Ac and 2 W, and corners with 2 Ac. That count leaves out K.", "Learned potentials relaxed some other structures of this formula and put them higher, and DFT didn't calculate them, so one may still be lower. The nearest is in space group C2/c, and is estimated to lie about 15 meV per atom higher.", "The relaxed crystal is itself among the listed phases, one built by analogy with a form of KLaW₂O₈.", "No moments survive from a start with parallel spins.", "The band gap is indirect, from a point near k = (0, 0.67, 0) to a point near k = (0, 0.32, 0). At their nearest, the two edges' k-points lie 0.20 Å⁻¹ apart. The least direct gap lies at a point near k = (0, 0.36, 0). Here k is in the reciprocal axes of the conventional cell."]}, "run_times": {"relaxation_and_ground_state": ["The learned potential PET-MAD, first guess at the structure, which DFT may not use (24 atoms): 9 s on 4 vCPUs (AMD EPYC).", "Our DFT code, r²SCAN single point, 2 runs (24 atoms): 23 s (16 k-points) and 57 s (3×3×3 k-mesh, spin-polarised) on 4 vCPUs (Intel Xeon).", "Our DFT code, r²SCAN single point (24 atoms, 120 k-points): 29 s on 16 vCPUs (Intel Xeon).", "Our DFT code, r²SCAN relaxation (24 atoms, 3×3×3 k-mesh, 7 steps): 49 s on 16 vCPUs (Intel Xeon).", "Our DFT code, r²SCAN single point with band energies, 2 runs (24 atoms, 3×3×3 k-mesh): 15 s (bands at 34 k-points) and 22 s (bands at 78 k-points) on 16 vCPUs (Intel Xeon).", "Our DFT code, r²SCAN single point with band energies (24 atoms, 3×3×3 k-mesh, bands at 14 k-points): 43 s on 4 vCPUs (Intel Xeon).", "Our DFT code, r²SCAN+SOC single point with band energies (24 atoms, 16 k-points, bands at 13 k-points): 1.9 min on 16 vCPUs (Intel Xeon).", "Together these used 70 vCPU-minutes."]}}